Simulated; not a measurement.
{"formula": "Ag4TiTe4", "space_group": "I-42m", "property": "effective masses", "method": {"name": "r²SCAN+rVV10 without spin–orbit coupling or phonons, as the bare bands' conductivity masses, averaged over each edge's carriers at 300 K", "program": "The DFT code and BoltzTraP2 26.3.1", "known_error": "In our tests against HSE06 with spin–orbit coupling, r²SCAN's mean masses were 8% off for the electrons of 12 semiconductors and 13% off for the holes of nine, which were mostly too light."}, "notes": ["A carrier's mass is the harmonic mean over directions.", "The distance to the next band is the least at one k-point, among the states within 0.1 eV of the edge.", "Spin–orbit coupling on its heavy atoms can change the masses markedly.", "Coordinates of k are in the reciprocal axes of the conventional cell.", "The remaining notes are on the crystal's structure and ground state.", "r²SCAN+rVV10 puts Cu's and Ag's filled d levels too high, so such a compound's gap is typically 0.6 to 1.1 eV too narrow, and can close.", "With spin–orbit coupling a gap in r²SCAN+rVV10 is usually too narrow, so it needn't be nearer the real one than the gap without."], "structure": {"cell": {"a": 6.408, "c": 12.61}, "sites": [["Ag", "4c", 0, 0.5, 0], ["Ag", "4e", 0, 0, 0.2505], ["Ti", "2a", 0, 0, 0], ["Te", "8i", 0.2428, 0.2428, 0.1226]], "relaxed_in": "r²SCAN+rVV10", "starting_structure": "a calculated one, made by putting other elements into a structure from the Materials Project or the Crystallography Open Database and relaxing it with the learned potential PET-OMat"}, "values": {"electron_mass_mₑ": 1.6, "electron_masses_by_direction_mₑ": {"in the ab plane": 1.9, "along c": 1.2}, "electron_density_of_states_mass_mₑ": 3.1, "effective_density_of_conduction_states_at_300_K_per_cm3": 1.4e+20, "conduction_bottom_at": "near k = (0.17, 0.17, 1)", "distance_to_the_next_conduction_band_eV": 0.03, "hole_mass_mₑ": 1.1, "hole_masses_by_direction_mₑ": {"in the ab plane": 0.78, "along c": 4.7}, "hole_density_of_states_mass_mₑ": 2.6, "effective_density_of_valence_states_at_300_K_per_cm3": 1.1e+20, "valence_top_at": "near k = (0.44, 0.44, 0)", "distance_to_the_next_valence_band_eV": 0.02}, "ground_state": {"method": "r²SCAN+rVV10", "program": "dft", "energy_above_hull_meV_per_atom": 52, "magnetic_order": "none"}, "run_times": {"this_property": ["r²SCAN+rVV10 single point with band energies, 3 runs (9 atoms, 32 k-points): from 10 s (bands at 2 k-points) to 27 s (bands at 60 k-points) on 4 vCPUs (AMD EPYC), summing to 55 s.", "r²SCAN+rVV10 single point with band energies, 4 runs (9 atoms, 32 k-points): from 20 s (bands at 166 k-points) to 36 s (bands at 320 k-points) on 16 vCPUs (AMD EPYC), summing to 1.8 min.", "BoltzTraP2, band interpolation and Boltzmann transport (9 atoms, 8 bands, 460 irreducible k-points): 10 s on 4 vCPUs (AMD EPYC).", "Together these used 33 vCPU-minutes."]}}